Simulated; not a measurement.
{"reaction": "Si(NMe2)3(acac) → Si(NMe2)2(acac) + NMe2", "what": "Loss of NMe2 from (acetylacetonato)tris(dimethylamino)silane as a radical, in the gas", "ligands": {"NMe2": "dimethylamido", "acac": "acetylacetonato"}, "about": "Each species is calculated as one uncharged molecule in vacuum, in its lowest form found, whatever its form in a real solid, liquid or vapour. Molecules are chosen to fill series, and some have never been made.", "series": ["Loss of NMe2 from M(NMe2)3(acac) as a radical, in the gas", "Loss of X from Si(acac)X3 as a radical, in the gas", "Loss of NMe2 from Si(NMe2)3Z as a radical, in the gas"], "method": {"program": "The DFT code, in Gaussian basis sets, with all electrons and scalar relativity (X2C).", "structures": "Shapes, conformers and spins were searched with the learned potential OrbMol-v2. The lowest few of each spin were then relaxed in PBE0-D3(BJ), which also gave the harmonic vibrations. That used x2c-TZVPPall on C and H, and the energies' basis on other atoms.", "energies": "Single points on those structures, each with a search for lower electronic states, in x2c-TZVPPall (quadruple zeta from K on) with added diffuse functions, and with no counterpoise correction. Open shells are unrestricted, and so is a singlet where that lowers it. Each species has the spin that is lowest in ωB97M-V, which is the main method. ωB97M(2) is a double hybrid.", "CCSD(T)": "On restricted Hartree–Fock orbitals, in x2c-TZVPPall, plus MP2's change on going to x2c-QZVPPall with added diffuse functions. Hf to Hg instead have cc-pwCVTZ-PP and cc-pwCVQZ-PP, with core potentials. The valence is correlated, with any shells just under it, and the rest is frozen. It isn't extrapolated to a complete basis.", "thermal_terms": "An ideal gas at 1 bar, of rigid rotors with PBE0-D3(BJ)'s unscaled harmonic vibrations. The entropy of modes under about 100 cm⁻¹ is damped by Grimme's formula. Only one conformer counts, so entropies and free energies of floppy molecules are rough. All the methods share these terms, and the spin–orbit shift.", "charges_and_bond_orders": "Intrinsic charges and spin populations come from the DFT code's own form of intrinsic atomic orbitals, and bond orders are Wiberg–Mayer indices in similar orbitals.", "spin_orbit_coupling": "Only degenerate radicals' first-order lowering is counted, from their PBE0 orbitals, or for a free atom from the DFT code's built-in PBE atom."}, "check_against_measurements": "This reaction counts as unchecked, as the check had too few cases like it. On 36 measured main-group bond enthalpies (nearly all to H, halogens or alkyls, and none of them to Ga or In), ωB97M-V is off by a mean of 10 kJ/mol (3.1%), and passes the marks that were set beforehand.", "check_of_the_search": "Of 139 random reactions that were searched again, with 2.5 times the effort and other random starts, 0 of 263 species and 2 of 32 saddles came out over 4 kJ/mol lower. The largest fall in a barrier was 41 kJ/mol (13%). The reaction enthalpies moved by a mean of 0.1 kJ/mol (0.04%). That leaves out 1 whose repeat hadn't ended.", "products_less_reactants": {"enthalpy_at_298_K_kJ_per_mol": {"ωB97M-V": 205.4, "PBE0-D3(BJ)": 184.9, "r²SCAN-D4": 168.5, "ωB97M(2)": 212.3, "CCSD(T)": 204.5}, "agreement": "The 5 values agree on its sign. They span 44 kJ/mol, or 21% of ωB97M-V's.", "its_parts_kJ_per_mol": {"ωB97M-V electronic energy": 220.3, "spin–orbit shift": 0.0, "PBE0-D3(BJ) zero-point energy": -14.6, "heating to 298 K": -0.3}, "PBE0-D3(BJ)_entropy_at_298_K_J_per_mol_K": 176, "ωB97M-V_Gibbs_energy_at_1_bar_kJ_per_mol": {"298 K": 153, "500 K": 115, "700 K": 76}, "D3(BJ)_dispersion's_part_of_PBE0's_value_kJ_per_mol": 23.8}, "the_broken_bond_in_PBE0-D3(BJ)": {"ligand": "NMe2", "distances_Å": {"Si–N": 1.704}, "bond_order": 0.84, "relaxed_force_constant_N_per_m": 445, "ligand's_intrinsic_charge_e": -0.35, "ligand's_Bader_charge_e": -0.78, "electronic_energy_to_part_the_unrelaxed_fragments_kJ_per_mol": 424, "their_relaxation_afterwards_kJ_per_mol": {"the rest": -224, "the ligand": -2}}, "ceilings_on_the_rate": {"method": "A rough ceiling, as no path was searched: the equilibrium constant, times the rate at which the two products would rejoin if every collision of hard spheres 5 Å across did so, and at most kT/h. A barrier to rejoining, a change of spin or the need to line up makes the real rate lower, perhaps by powers of ten. It's the forward rate alone, in the high-pressure limit, so a small molecule at a reactor's pressure can be far slower, and a surface far faster. The rates aren't checked against measurements, and an error of 10 kJ/mol changes one 8-fold at 300 °C. The methods share their entropies, whose error can be tenfold too, and isn't in the spread.", "200 °C": {"log10_of_the_rate_per_s": {"ωB97M-V": -3.4, "PBE0-D3(BJ)": -1.2, "r²SCAN-D4": 0.7, "ωB97M(2)": -4.2, "CCSD(T)": -3.3}, "spread_across_methods_in_powers_of_ten": 4.8, "in_ωB97M-V": {"set_by": "the products' parting", "ΔH_kJ_per_mol": 204, "log10_of_the_prefactor_of_exp(−ΔH/RT)_per_s": 19.1}}, "300 °C": {"log10_of_the_rate_per_s": {"ωB97M-V": 0.6, "PBE0-D3(BJ)": 2.5, "r²SCAN-D4": 3.9, "ωB97M(2)": 0.0, "CCSD(T)": 0.7}, "spread_across_methods_in_powers_of_ten": 4.0, "in_ωB97M-V": {"set_by": "the products' parting", "ΔH_kJ_per_mol": 203, "log10_of_the_prefactor_of_exp(−ΔH/RT)_per_s": 19.1}}, "400 °C": {"log10_of_the_rate_per_s": {"ωB97M-V": 3.4, "PBE0-D3(BJ)": 5.0, "r²SCAN-D4": 6.3, "ωB97M(2)": 2.9, "CCSD(T)": 3.5}, "spread_across_methods_in_powers_of_ten": 3.4, "in_ωB97M-V": {"set_by": "the products' parting", "ΔH_kJ_per_mol": 202, "log10_of_the_prefactor_of_exp(−ΔH/RT)_per_s": 19.0}}}, "species": [{"species": "Si(NMe2)3(acac)", "name": "(acetylacetonato)tris(dimethylamino)silane", "formula": "C11H25N3O2Si", "spin": "singlet", "starts_relaxed": {"by the learned potential": 40, "by DFT, until clearly higher": 3}, "in_PBE0-D3(BJ)": {"bonds_to_the_centre": [{"ligand": "NMe2", "count": 3, "distances_Å": {"Si–N": 1.702}, "bond_order": 0.85, "relaxed_force_constant_N_per_m": 448, "ligand's_intrinsic_charge_e": -0.35}, {"ligand": "acac", "count": 1, "binds": "by 1 of its 2 possible donor atoms", "distances_Å": {"Si–O": [1.676, 5.54]}, "sum_of_those_bonds'_orders": 0.66, "relaxed_force_constant_N_per_m": 352, "ligand's_intrinsic_charge_e": -0.52}], "angles_degrees": {"N–Si–N": [108, 113], "N–Si–O": [104, 105, 113]}, "centre's_charge_e": {"intrinsic": 1.56, "Bader": 3.19}, "dipole_moment_D": 4.45, "highest_filled_level_eV": -6.39, "orbital_gap_eV": 5.47, "zero_point_energy_kJ_per_mol": 951.5, "entropy_at_298_K_J_per_mol_K": 666, "strongest_harmonic_infrared_bands_[cm⁻¹,km/mol]": [[1031, 322], [1343, 277], [1648, 673], [2980, 332], [3025, 262]], "atoms_Å": "Si 0.000 0.000 0.000; C 0.747 0.496 2.631; N 1.106 0.348 1.245; C 2.530 0.276 1.023; H 1.155 1.425 3.048; H 1.133 -0.332 3.242; H -0.337 0.520 2.742; H 2.978 -0.583 1.541; H 3.030 1.181 1.390; H 2.749 0.183 -0.040; C -1.708 2.006 0.766; N -1.525 0.610 0.453; C -2.758 -0.121 0.321; H -2.275 2.525 -0.018; H -2.250 2.133 1.712; H -0.742 2.503 0.865; H -2.557 -1.162 0.069; H -3.330 -0.101 1.257; H -3.403 0.302 -0.463; C -0.020 -2.668 0.605; N -0.047 -1.651 -0.416; C -0.354 -2.157 -1.729; H 0.280 -2.238 1.562; H -0.999 -3.149 0.743; H 0.700 -3.455 0.352; H -1.358 -2.603 -1.779; H -0.306 -1.361 -2.472; H 0.363 -2.933 -2.022; C -3.344 1.527 -3.973; C -1.882 1.891 -3.860; O -1.378 2.657 -4.662; C -1.194 1.253 -2.740; C 0.102 1.410 -2.389; C 1.099 2.254 -3.093; O 0.636 0.781 -1.340; H -3.784 2.027 -4.833; H -3.877 1.821 -3.064; H -3.460 0.445 -4.074; H -1.802 0.597 -2.130; H 0.658 2.748 -3.953; H 1.497 2.993 -2.392; H 1.938 1.627 -3.403"}}, {"species": "Si(NMe2)2(acac)", "name": "(acetylacetonato)bis(dimethylamido)silicon", "formula": "C9H19N2O2Si", "spin": "doublet", "⟨S²⟩_in_ωB97M-V": 0.777, "starts_relaxed": {"by the learned potential": 32, "by DFT, until clearly higher": 1}, "in_PBE0-D3(BJ)": {"bonds_to_the_centre": [{"ligand": "NMe2", "count": 2, "distances_Å": {"Si–N": 1.696}, "bond_order": 0.86, "relaxed_force_constant_N_per_m": 466, "ligand's_intrinsic_charge_e": -0.34}, {"ligand": "acac", "count": 1, "binds": "by 2 of its 2 possible donor atoms", "distances_Å": {"Si–O": [1.656, 1.657]}, "sum_of_those_bonds'_orders": 1.4, "ligand's_intrinsic_charge_e": -0.99}], "angles_degrees": {"N–Si–N": [109], "N–Si–O": [105, 107, 116], "O–Si–O": [104]}, "centre's_charge_e": {"intrinsic": 1.67, "Bader": 3.21}, "centre's_intrinsic_spin_population": 0.0, "dipole_moment_D": 0.58, "highest_filled_level_eV": -3.97, "orbital_gap_eV": 3.24, "zero_point_energy_kJ_per_mol": 734.2, "entropy_at_298_K_J_per_mol_K": 563, "strongest_harmonic_infrared_bands_[cm⁻¹,km/mol]": [[1038, 228], [1046, 390], [1331, 245], [2994, 282], [3032, 173]], "atoms_Å": "Si 0.000 0.000 0.000; C -1.925 1.974 -0.307; N -0.760 1.286 -0.804; C -0.471 1.571 -2.189; H -2.830 1.698 -0.865; H -1.800 3.060 -0.398; H -2.088 1.741 0.743; H -0.284 2.642 -2.337; H -1.305 1.287 -2.844; H 0.415 1.026 -2.516; C 2.385 1.329 -0.308; N 1.668 0.079 -0.266; C 2.532 -1.074 -0.172; H 3.007 1.469 0.587; H 3.048 1.369 -1.181; H 1.690 2.166 -0.369; H 1.945 -1.991 -0.167; H 3.215 -1.114 -1.029; H 3.144 -1.048 0.739; C -1.891 -0.336 3.454; C -1.440 -0.732 2.102; O -0.476 0.087 1.583; C -1.894 -1.828 1.393; C -1.434 -2.220 0.151; C -1.910 -3.397 -0.608; O -0.446 -1.521 -0.484; H -1.053 -0.332 4.160; H -2.306 0.678 3.453; H -2.653 -1.021 3.826; H -2.665 -2.433 1.852; H -2.679 -3.933 -0.053; H -1.086 -4.088 -0.817; H -2.325 -3.099 -1.577"}}, {"species": "NMe2", "name": "dimethylaminyl radical", "formula": "C2H6N", "smiles": "C[N]C", "spin": "doublet", "⟨S²⟩_in_ωB97M-V": 0.754}], "run_times": ["search over shapes, conformers and spins, with the learned potential OrbMol-v2, 3 runs (9 to 42 atoms): 11 to 510 s each on 4 vCPUs (AMD EPYC).", "PBE0-D3(BJ) relaxations and vibrations, in the DFT code, 2 runs (33 to 42 atoms): 287 to 621 s each on 16 vCPUs (AMD EPYC).", "single points in four functionals, with PBE0's charges and bond orders, in the DFT code, 2 runs (33 to 42 atoms): 144 to 274 s each on 16 vCPUs (AMD EPYC).", "PBE0-D3(BJ) relaxations and vibrations, in the DFT code (9 atoms): 16 s on 4 vCPUs (AMD EPYC).", "single points in four functionals, with PBE0's charges and bond orders, in the DFT code (9 atoms): 31 s on 4 vCPUs (AMD EPYC).", "CCSD(T) in a triple-zeta basis, and MP2 in a quadruple-zeta one, in the DFT code, 2 runs (33 to 42 atoms): 171 to 244 s each on one H200.", "CCSD(T) in a triple-zeta basis, and MP2 in a quadruple-zeta one, in the DFT code (9 atoms): 28 s on 8 vCPUs (AMD EPYC).", "PBE0-D3(BJ) single points of the two unrelaxed fragments, in the DFT code (33 atoms): 12 s on 16 vCPUs (AMD EPYC)."]}